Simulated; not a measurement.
{"formula": "C6H6AgNO2", "space_group": "P2_1/c", "property": "band gap", "method": {"name": "HSE06, without phonons or spin–orbit coupling, but for the values that name the coupling", "program": "dft", "known_error": "In our tests on crystals other than halides to which it gave 4 to 6 eV, HSE06 missed 14 measured band gaps by 0.4 eV on average, nearly always too narrow, and 28 edges of absorption by as much, either way."}, "notes": ["HSE06's band edges were sought on its k-mesh, at points where the ground state's bands lie at or near their edges, and where its own levels pointed to a narrower gap. So a place that symmetry doesn't fix is usually taken from those bands, and is only rough.", "Coordinates of k are in the reciprocal axes of the conventional cell."], "caution": "The crystal's structure or ground state is in some doubt; see the notes after the results.", "values": {"band_gap_eV": 4.42, "gap_type": "indirect", "valence_top_at": "near k = (0.4, 0, 0)", "conduction_bottom_at": "Γ", "least_direct_gap_eV": 4.49, "least_direct_gap_at": "Γ", "band_gap_with_spin_orbit_eV": 4.4}, "structure": {"cell": {"a": 3.662, "b": 13.389, "c": 12.683, "beta": 95.4}, "sites": [["Ag", "4e", 0.0741, 0.124, 0.4298], ["C", "4e", 0.1575, 0.7191, 0.3971], ["C", "4e", 0.2027, 0.6109, 0.3715], ["C", "4e", 0.2281, 0.606, 0.8578], ["C", "4e", 0.2718, 0.7052, 0.8271], ["C", "4e", 0.4217, 0.7225, 0.7275], ["C", "4e", 0.4842, 0.1325, 0.8356], ["O", "4e", -0.0153, 0.2392, 0.0194], ["O", "4e", 0.466, 0.6919, 0.1921], ["N", "4e", 0.1898, 0.523, 0.8815], ["H", "4e", 0.0447, 0.5919, 0.2968], ["H", "4e", 0.1123, 0.5663, 0.4361], ["H", "4e", 0.2625, 0.596, 0.6321], ["H", "4e", 0.3322, 0.1557, 0.9012], ["H", "4e", 0.3296, 0.0777, 0.7858], ["H", "4e", 0.487, 0.594, 0.36]], "relaxed_in": "r²SCAN+rVV10", "starting_structure": "a measured one from the Crystallography Open Database"}, "ground_state": {"method": "r²SCAN+rVV10", "program": "dft", "energy_above_hull_meV_per_atom": 277, "band_gap_eV": 3.27, "magnetic_order": "none"}, "notes_on_the_results": {"notes": ["The gap with spin–orbit coupling is HSE06's, less the 0.02 eV that the coupling takes from the gap in r²SCAN on this structure.", "The remaining notes are on the crystal's structure and ground state.", "Its volume ends 5% smaller than in the measured structure from which it began."]}, "run_times": {"this_property": ["HSE06 single point with band energies (64 atoms, 10 k-points, bands at 8 k-points): 41 s on 16 vCPUs (AMD EPYC).", "r²SCAN single point, 2 runs (64 atoms): 10 s (16 k-points) and 16 s (64 k-points) on 16 vCPUs (AMD EPYC).", "r²SCAN single point with band energies, 3 runs (64 atoms, 16 k-points): from 18 s (bands at 29 k-points) to 30 s (bands at 90 k-points) on 16 vCPUs (AMD EPYC), summing to 68 s.", "r²SCAN+SOC single point with band energies (64 atoms, 16 k-points, with a search for the band edges over many further k-points): 30 s on 16 vCPUs (AMD EPYC).", "Together these used 44 vCPU-minutes.", "Of these, the runs added for a study of the band edges with spin–orbit coupling (methods run: r²SCAN, r²SCAN+SOC) used 33 vCPU-minutes.", "A calculation may also rest on runs that weren't added for it."]}}